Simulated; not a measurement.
{"formula": "Ca2AlGeAs", "space_group": "P2_1/m", "property": "band gap under pressure", "method": {"name": "r²SCAN, from cells of slightly less and more volume with the shape and atoms relaxed, at 0 K", "program": "dft", "known_error": "In our tests of r²SCAN on nine mostly stiff crystals without moments, the gap's dE/d ln V was on average 1.0 eV from the measured one and its dE/dP 7 meV per GPa, though a soft crystal's error per GPa can be many times that."}, "caution": "Some of these results are doubtful; see the notes after them.", "structure": {"cell": {"a": 6.608, "b": 4.267, "c": 8.733, "beta": 93.57}, "sites": [["Ca", "2e", 0.1469, 0.25, 0.352], ["Ca", "2e", 0.2471, 0.25, 0.9099], ["Al", "2e", 0.5165, 0.25, 0.6288], ["Ge", "2e", 0.7021, 0.25, 0.3779], ["As", "2e", 0.761, 0.25, 0.8629]], "relaxed_in": "r²SCAN", "starting_structure": "a calculated one from the Alexandria database"}, "values": {"gap_slope_with_pressure_meV_per_GPa": -18.8, "gap_slope_with_log_volume_eV": 0.96, "least_direct_gap_slope_with_log_volume_eV": 0.96, "hydrostatic_bulk_modulus_GPa": 51.3}, "ground_state": {"method": "r²SCAN", "program": "dft", "energy_above_hull_meV_per_atom": 32, "band_gap_eV": 0.17, "magnetic_order": "none"}, "notes_on_the_results": {"notes": ["With 1% less and more volume (steps of 0.01 in ln V), and the shape and atoms relaxed, the pressure changes by +0.52 and −0.50 GPa, which is a bulk modulus of 51.3 GPa. Each 1% of volume changes a by 0.36%, b by 0.28% and c by 0.35%, and the angles too.", "The r²SCAN gap changes by −10 meV when squeezed and by +9 meV when stretched, so dE/d ln V is 0.96 eV and dE/dP is −18.8 meV per GPa.", "The gap stays direct, so the least direct gap has nearly the same slope.", "A slope of under 1 eV in the volume is within the method's error, so even its sign is unsure.", "The remaining notes are on the crystal's structure and ground state.", "In r²SCAN, a gap as narrow as this crystal's is often half the real one, or less."]}, "run_times": {"this_property": ["r²SCAN relaxation in a fixed cell, 9 runs (10 atoms, 144 k-points): from 6 s (2 steps) to 16 s (5 steps) on 16 vCPUs, summing to 95 s.", "r²SCAN single point with band energies, 3 runs (10 atoms, 96 k-points, bands at 154 k-points): 7 to 9 s each on 16 vCPUs (AMD EPYC), summing to 23 s.", "Together these used 31 vCPU-minutes."]}}